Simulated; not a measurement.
{"material": "amorphous SiO₂/largely crystalline HfO₂ with an oxide layer of 50% Rb and 50% Zr", "family": "dipole layers between amorphous silica and largely crystalline hafnia", "design": {"dopant": "Rb", "codopant": "Zr", "share": 50}, "added_cations_1e14_per_cm2": {"Rb": 3.63, "Zr": 3.63}, "method": "Learned potentials made this structure. NEP89 quenched the two films, and PET-MAD relaxed them, and then, with every mass set to 25 u, melted the middle of the stack at 5000 K, held it at 3200 K for 4.5 ps, cooled it to 1400 K in 9 ps and then to 100 K, and relaxed it. r²SCAN at 500 eV (PAW, Γ point, dipole correction) then relaxed it for up to 12 steps, towards 0.12 eV/Å. Atoms tagged 0 stayed where the potentials put them, and those tagged 2 moved as one body. The undoped stacks' and crystalline oxides' values were calculated beforehand in the DFT code, with the same PAW files. A threshold shift is the vacuum step of a blank, which is the same stack with a layer of HfO₂, less this stack's.", "check_against_measurements": "This method missed its check: for six elements, differences between mean shifts were 0.32 V off, where 0.25 was allowed and predicting no change gives 0.44. That supports a large change's direction, and not its size. The other quantities are unchecked. No measured shift was compared for Rb. No measured shift was compared for Zr.", "limits": "There is no silicon channel, gate metal or fixed charge, and the layer was put at the interface by hand. The potentials have no explicit long-range electrostatics. PET-MAD's energies favour large dipoles more than r²SCAN's do, so it probably exaggerates differences between layers. The slab's free faces can set its gap. The melt's height is fixed by an assumed volume for each oxide, which the added thickness mostly repeats.", "note": "This is one small glass. Its step scatters from glass to glass by 0.6 to 1.2 V, depending on the layer, so only the mean of many is a prediction. A state's shares are as the DFT code divides it among the atoms, and another division would give other shares.", "zero_of_the_shifts": "The blank only adds HfO₂ to HfO₂, which should shift nothing, yet its vacuum step lies 0.26 ± 0.05 V from that of the stack with no layer, for an unknown cause. So the zero of these shifts is unsure by about that much, and those from the blank were mostly more negative than the measured ones.", "threshold_shift_of_all_cells_V": {"mean": -1.13, "standard_error": 0.084, "cells": 127, "mean_from_the_stack_with_no_layer": -0.869}, "r2SCAN": {"vacuum_step_hafnia_less_silica_eV": -1.736, "slab_gap_eV": 2.165, "highest_filled_state_shares": {"O": 0.94, "Si": 0.06, "Hf": 0.0, "Zr": 0.0, "Rb": 0.0}, "lowest_empty_state_shares": {"O": 0.4, "Si": 0.0, "Hf": 0.47, "Zr": 0.12, "Rb": 0.0}, "threshold_shift_V": 0.056, "largest_force_left_eV_per_angstrom": 0.068, "dopants": {"Rb": {"effective_coordination_number": 5.42, "oxygen_bond_angstrom": 2.902, "share_of_its_oxygens_on_Si": 0.84, "share_of_its_oxygens_on_Hf": 0.05}, "Zr": {"effective_coordination_number": 4.73, "oxygen_bond_angstrom": 2.037, "share_of_its_oxygens_on_Si": 0.44, "share_of_its_oxygens_on_Hf": 0.56}}, "Si_O_Si_bridges": 43, "oxygens_on_one_Si": 10, "O_O_bonds": 0}, "structure_from_the_learned_potentials": {"cell_angstrom": [10.5, 10.5, 30.0], "elements": "O O Si O O Si O Si Si O O O Si O O O O O O O O O O Si O O O O O Si Si O Si Si O O O O Si O O O O Si Si O Si Si Si O O Si Si O Si O O O Si O O O Si O Si O O Si O O O Si O O Hf O O O Hf O Hf O O O O O O Hf O O Hf O O O O O Hf O Hf O Hf O Hf O Hf Hf O Hf Hf Hf O Hf O O Hf O O Hf O Hf O Hf O O O O O O O O Hf Hf O Hf O O O O Hf O Hf O O O Zr O Rb O O O Zr Rb Rb Zr O Rb O O O Zr O O", "tags": "101110010000011110111100011001100101111000100010100000101101001000011010121221211211122112111121122211222212222121212122112212211112111222211212111111111111111111", "positions_angstrom": [[6.788, 7.484, 11.839], [4.267, 9.809, 9.106], [1.678, 0.478, 11.726], [3.562, 6.776, 10.11], [10.134, 2.57, 14.03], [1.011, 0.326, 7.059], [6.202, 9.382, 7.186], [7.348, 0.07, 12.16], [4.406, 6.244, 7.528], [1.91, 1.123, 5.958], [3.037, 5.492, 7.918], [6.726, 3.792, 5.498], [10.164, 8.204, 6.946], [0.986, 6.478, 10.474], [8.414, 0.736, 13.175], [2.193, 0.412, 13.195], [8.625, 2.972, 11.906], [7.624, 4.59, 7.916], [0.146, 1.157, 11.72], [6.039, 9.789, 12.759], [5.38, 7.624, 16.849], [2.72, 1.147, 10.551], [8.337, 10.475, 8.177], [10.288, 6.881, 9.488], [7.386, 8.302, 9.225], [2.159, 4.264, 9.755], [8.261, 9.516, 11.333], [5.408, 3.419, 7.78], [9.9, 5.67, 8.482], [6.554, 8.499, 16.091], [5.906, 8.171, 13.07], [10.489, 1.35, 7.764], [3.357, 1.663, 6.484], [2.481, 5.741, 10.553], [8.288, 2.269, 6.845], [4.351, 5.066, 14.364], [4.499, 7.393, 13.093], [5.97, 1.968, 18.594], [7.844, 8.072, 10.733], [9.252, 4.658, 5.994], [2.946, 2.609, 7.765], [0.332, 9.541, 6.333], [1.786, 9.533, 10.824], [2.288, 4.052, 8.094], [7.985, 3.82, 6.526], [8.599, 2.178, 9.48], [7.643, 2.555, 10.682], [4.647, 9.438, 7.565], [2.751, 10.243, 9.656], [0.233, 6.815, 6.311], [1.908, 10.267, 8.283], [6.268, 4.406, 8.769], [8.918, 1.454, 8.083], [4.84, 5.424, 6.162], [3.451, 6.166, 13.513], [10.433, 8.205, 8.56], [6.627, 7.953, 14.516], [6.599, 3.753, 10.243], [7.622, 9.087, 7.84], [9.108, 7.084, 10.634], [4.16, 0.255, 6.712], [5.475, 5.844, 8.736], [9.574, 1.847, 12.74], [4.175, 7.852, 7.318], [10.364, 5.351, 6.95], [8.543, 8.26, 6.787], [1.026, 4.237, 7.093], [4.021, 4.08, 15.715], [2.298, 6.73, 14.479], [4.233, 2.712, 5.568], [6.764, 1.284, 11.215], [5.255, 3.833, 6.183], [8.37, 10.18, 18.225], [6.772, 0.782, 24.441], [7.067, 2.513, 20.35], [6.776, 4.281, 24.451], [1.521, 0.78, 24.442], [10.247, 5.366, 14.565], [2.817, 9.522, 24.073], [0.26, 9.515, 18.864], [7.165, 6.031, 20.344], [9.542, 2.529, 22.682], [5.648, 0.83, 20.871], [8.481, 2.456, 18.777], [0.516, 2.431, 18.908], [9.214, 7.781, 24.494], [6.82, 6.028, 22.49], [4.252, 4.45, 19.052], [5.636, 4.127, 20.616], [6.817, 9.531, 22.484], [1.671, 6.164, 20.346], [0.439, 0.733, 20.885], [3.414, 2.545, 18.882], [8.185, 7.815, 19.952], [6.822, 2.538, 22.488], [0.506, 7.828, 20.91], [9.726, 4.229, 19.033], [1.569, 6.026, 22.49], [2.819, 2.525, 24.076], [6.773, 7.782, 24.443], [7.082, 9.491, 20.367], [8.215, 4.278, 20.569], [8.069, 9.528, 24.068], [4.289, 9.524, 22.682], [0.155, 0.779, 22.968], [8.07, 2.527, 24.072], [5.686, 6.093, 18.975], [8.07, 6.028, 24.075], [2.818, 6.023, 24.077], [0.154, 7.778, 22.969], [3.962, 7.775, 24.5], [4.356, 0.727, 19.293], [3.967, 4.274, 24.502], [7.507, 4.894, 15.546], [5.403, 7.776, 22.972], [2.999, 7.822, 20.581], [4.292, 6.026, 22.689], [9.736, 0.83, 19.288], [1.521, 7.775, 24.445], [0.158, 4.279, 22.972], [3.131, 6.167, 18.736], [1.736, 9.464, 20.37], [9.214, 0.776, 24.493], [9.541, 9.53, 22.676], [2.511, 4.457, 16.195], [3.962, 0.77, 24.495], [1.572, 2.535, 22.489], [8.227, 2.106, 16.036], [0.411, 4.271, 20.762], [2.9, 0.766, 20.669], [4.399, 7.866, 19.095], [5.408, 4.278, 22.976], [3.194, 9.575, 18.751], [1.886, 2.583, 20.395], [2.874, 4.396, 20.542], [4.294, 2.528, 22.688], [1.568, 9.526, 22.486], [9.217, 4.276, 24.496], [5.403, 0.776, 22.97], [7.862, 7.787, 16.838], [9.6, 7.887, 18.204], [1.525, 4.278, 24.45], [8.209, 0.718, 20.651], [9.542, 6.028, 22.686], [6.683, 5.879, 17.025], [2.802, 5.424, 12.194], [0.399, 8.034, 12.916], [0.233, 7.534, 16.676], [4.31, 2.574, 15.394], [10.26, 4.303, 17.002], [7.208, 1.046, 17.217], [6.822, 4.986, 12.909], [4.289, 2.143, 12.712], [1.06, 5.873, 15.883], [5.712, 7.817, 20.815], [1.868, 1.35, 15.756], [5.716, 9.601, 18.918], [4.989, 4.594, 17.01], [8.12, 5.571, 18.42], [9.204, 3.814, 15.413], [6.418, 10.084, 16.094], [0.122, 6.173, 18.979]]}, "structure_after_r2SCAN": {"cell_angstrom": [10.5, 10.5, 30.0], "elements": "O O Si O O Si O Si Si O O O Si O O O O O O O O O O Si O O O O O Si Si O Si Si O O O O Si O O O O Si Si O Si Si Si O O Si Si O Si O O O Si O O O Si O Si O O Si O O O Si O O Hf O O O Hf O Hf O O O O O O Hf O O Hf O O O O O Hf O Hf O Hf O Hf O Hf Hf O Hf Hf Hf O Hf O O Hf O O Hf O Hf O Hf O O O O O O O O Hf Hf O Hf O O O O Hf O Hf O O O Zr O Rb O O O Zr Rb Rb Zr O Rb O O O Zr O O", "tags": "101110010000011110111100011001100101111000100010100000101101001000011010121221211211122112111121122211222212222121212122112212211112111222211212111111111111111111", "positions_angstrom": [[6.789, 7.532, 11.779], [4.267, 9.809, 9.106], [1.708, 0.498, 11.669], [3.554, 6.854, 10.059], [10.325, 2.598, 13.872], [1.011, 0.326, 7.059], [6.202, 9.382, 7.186], [7.38, 0.127, 12.145], [4.406, 6.244, 7.528], [1.91, 1.123, 5.958], [3.037, 5.492, 7.918], [6.726, 3.792, 5.498], [10.164, 8.204, 6.946], [0.978, 6.476, 10.466], [8.482, 0.778, 13.139], [2.236, 0.524, 13.13], [8.674, 3.013, 11.882], [7.624, 4.59, 7.916], [0.16, 1.128, 11.606], [6.075, 9.855, 12.733], [5.442, 7.791, 16.682], [2.719, 1.157, 10.479], [8.337, 10.475, 8.177], [10.288, 6.881, 9.488], [7.386, 8.302, 9.225], [2.185, 4.28, 9.754], [8.277, 9.569, 11.301], [5.408, 3.419, 7.78], [9.9, 5.67, 8.482], [6.621, 8.642, 15.915], [5.911, 8.244, 12.975], [10.489, 1.35, 7.764], [3.357, 1.663, 6.484], [2.505, 5.81, 10.5], [8.288, 2.269, 6.845], [4.468, 5.208, 14.203], [4.479, 7.542, 12.976], [6.123, 2.13, 18.314], [7.872, 8.116, 10.716], [9.252, 4.658, 5.994], [2.946, 2.609, 7.765], [0.332, 9.541, 6.333], [1.833, 9.526, 10.831], [2.288, 4.052, 8.094], [7.985, 3.82, 6.526], [8.599, 2.178, 9.48], [7.665, 2.588, 10.68], [4.647, 9.438, 7.565], [2.764, 10.224, 9.64], [0.233, 6.815, 6.311], [1.908, 10.267, 8.283], [6.268, 4.406, 8.769], [8.918, 1.454, 8.083], [4.84, 5.424, 6.162], [3.496, 6.282, 13.4], [10.433, 8.205, 8.56], [6.66, 7.96, 14.4], [6.612, 3.774, 10.246], [7.622, 9.087, 7.84], [9.118, 7.108, 10.638], [4.16, 0.255, 6.712], [5.475, 5.844, 8.736], [9.648, 1.858, 12.647], [4.175, 7.852, 7.318], [10.364, 5.351, 6.95], [8.543, 8.26, 6.787], [1.026, 4.237, 7.093], [4.167, 4.183, 15.508], [2.4, 6.851, 14.423], [4.233, 2.712, 5.568], [6.772, 1.342, 11.226], [5.255, 3.833, 6.183], [8.468, 10.307, 18.019], [6.965, 0.936, 24.128], [7.236, 2.669, 20.056], [6.968, 4.436, 24.138], [1.713, 0.934, 24.128], [10.457, 5.457, 14.382], [3.009, 9.677, 23.759], [0.414, 9.683, 18.551], [7.333, 6.188, 20.052], [9.735, 2.684, 22.369], [5.83, 0.975, 20.561], [8.638, 2.604, 18.497], [0.678, 2.576, 18.618], [9.406, 7.936, 24.18], [7.013, 6.183, 22.176], [4.417, 4.6, 18.773], [5.806, 4.274, 20.334], [7.01, 9.686, 22.171], [1.854, 6.315, 20.027], [0.624, 0.888, 20.571], [3.573, 2.694, 18.599], [8.359, 7.958, 19.678], [7.014, 2.693, 22.174], [0.67, 7.98, 20.576], [9.881, 4.368, 18.764], [1.761, 6.18, 22.176], [3.012, 2.68, 23.762], [6.965, 7.937, 24.129], [7.258, 9.662, 20.043], [8.386, 4.432, 20.29], [8.261, 9.683, 23.754], [4.481, 9.679, 22.369], [0.347, 0.934, 22.654], [8.262, 2.682, 23.758], [5.847, 6.229, 18.698], [8.262, 6.183, 23.761], [3.01, 6.178, 23.764], [0.347, 7.933, 22.655], [4.155, 7.93, 24.186], [4.51, 0.881, 19.004], [4.16, 4.429, 24.188], [7.675, 5.0, 15.313], [5.596, 7.931, 22.658], [3.163, 7.975, 20.265], [4.484, 6.181, 22.375], [9.892, 0.982, 19.004], [1.713, 7.93, 24.131], [0.35, 4.434, 22.659], [3.29, 6.309, 18.428], [1.908, 9.615, 20.051], [9.406, 0.931, 24.179], [9.733, 9.684, 22.363], [2.671, 4.536, 16.043], [4.154, 0.925, 24.182], [1.764, 2.69, 22.175], [8.396, 2.209, 15.791], [0.588, 4.425, 20.46], [3.082, 0.914, 20.388], [4.578, 8.019, 18.776], [5.601, 4.433, 22.662], [3.344, 9.738, 18.451], [2.058, 2.729, 20.086], [3.044, 4.55, 20.253], [4.486, 2.683, 22.375], [1.76, 9.681, 22.172], [9.409, 4.431, 24.182], [5.595, 0.931, 22.656], [7.939, 7.948, 16.648], [9.742, 8.056, 17.939], [1.717, 4.433, 24.136], [8.394, 0.885, 20.387], [9.734, 6.183, 22.372], [6.841, 6.012, 16.75], [2.82, 5.48, 12.149], [0.403, 8.08, 12.906], [0.284, 7.705, 16.368], [4.481, 2.693, 15.139], [10.4, 4.383, 16.757], [7.337, 1.185, 16.946], [6.84, 5.056, 12.764], [4.071, 2.617, 12.367], [1.181, 5.961, 15.796], [5.896, 7.979, 20.498], [2.079, 1.399, 15.632], [5.865, 9.76, 18.616], [5.168, 4.71, 16.762], [8.28, 5.709, 18.136], [9.379, 3.917, 15.145], [6.526, 10.224, 15.834], [0.327, 6.301, 18.628]]}, "run_times": ["melt and quench of 2 cells with the learned potential PET-MAD, 64 runs (162 atoms): 2,123 to 4,220 s each on 4 vCPUs (AMD EPYC, Intel Xeon).", "r²SCAN relaxation, 127 runs (162 atoms): 100 to 1,238 s each on 16 vCPUs (AMD EPYC, Intel Xeon).", "HSE06 single point, 4 runs (162 atoms): 411 to 592 s each on 16 vCPUs (AMD EPYC)."]}